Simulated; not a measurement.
{"formula": "Ba2Pd6AuP", "space_group": "C2/m", "property": "orbital make-up of the electronic states", "method": {"name": "r²SCAN, with Löwdin's projections of the states", "program": "our DFT code", "known_error": "In our tests on 61 crystals, our DFT code and VASP agreed within 0.05 eV on a centre and 1 point on a share nine times in ten, but another choice of orbitals often changes a share by 10 to 60% of itself, and typically moves a centre by 0.1 eV, or by 0.3 for an early metal's d and 0.7 for a metal's p."}, "notes": ["Our DFT code projects the states on free atoms' orbitals, made orthogonal by Löwdin's method, and our own script averages over energy, so counts and shares are approximate.", "A shell's centre is the mean energy of the middle 80% of its filled states, over all its element's atoms, and its marks are the means around their 10% and 90% points. Its count includes its share of the bonds, so a formally empty shell has one too.", "Energies are from the Fermi level, and states are counted down to −12 eV, or −17 for Ba 5p and P 3p. A shell may have gaps between its marks, so its centre is a mean and needn't be a level. Weight in a distant band can pull a mark far out, and the centre too.", "Densities of states are of both spins, and are converged to about 5%, except beside narrow peaks and in dips. Those at the Fermi level are averaged over about 0.1 eV, so beside a steep edge they take in its tail.", "The rest of the states lies in shells that aren't named, such as most elements' outer s, or in no orbital, as between the atoms. Most metals' empty p shells aren't projected on, so their neighbours' counts and shares take in part of that weight.", "The empty d shell of Ba is projected on for the shares, and not for the counts.", "The d shell of Ba is wide enough to take in part of the neighbours' states, so its weight at the Fermi level can be too high.", "These states are calculated without spin–orbit coupling, which would split Au 5d and Ba 5p."], "values": {"filled_shells": {"Ba 5p": {"electrons_per_atom": 6.0, "centre_eV": -13.41, "lower_mark_eV": -13.6, "upper_mark_eV": -13.0}, "Pd 4d": {"electrons_per_atom": 9.4, "centre_eV": -2.63, "lower_mark_eV": -4.5, "upper_mark_eV": -1.3}, "Au 5d": {"electrons_per_atom": 9.7, "centre_eV": -4.22, "lower_mark_eV": -5.2, "upper_mark_eV": -2.2}, "P 3p": {"electrons_per_atom": 3.6, "centre_eV": -4.57, "lower_mark_eV": -6.6, "upper_mark_eV": -0.6}}, "states_at_the_fermi_level_per_eV_per_atom": 0.3, "mean_states_per_eV_per_atom_in_ranges_from_the_fermi_level": {"−1.5 to 0 eV": 0.76, "−0.3 to 0 eV": 0.39, "0 to 0.3 eV": 0.29, "0 to 1.5 eV": 0.3}, "shares_at_the_fermi_level_percent": {"Pd 4d": 41, "P 3p": 18, "Ba 5d": 10, "Au 5d": 3, "the rest": 28}, "states_at_the_fermi_level_per_eV_per_atom_of_its_element": {"Ba 5d": 0.15, "Pd 4d": 0.21, "Au 5d": 0.079, "P 3p": 0.55}}, "structure": {"cell": {"a": 11.579, "b": 5.682, "c": 8.208, "beta": 126.57}, "sites": [["Ba", "4i", 0.2745, 0, 0.8214], ["Pd", "4i", 0.254, 0, 0.3789], ["Pd", "8j", 0.0245, 0.2408, 0.3083], ["Au", "2a", 0, 0, 0], ["P", "2d", 0, 0.5, 0.5]], "relaxed_in": "r²SCAN", "starting_structure": "a calculated one from the Alexandria database"}, "ground_state": {"method": "r²SCAN", "program": "our DFT code", "energy_above_hull_meV_per_atom": 27, "magnetic_order": "none"}, "notes_on_the_results": {"notes": ["Within 1.5 eV of the Fermi level the density of states, per eV and atom and averaged over about 0.1 eV, is highest (1.87) at the lower end of that range. Within 1.5 eV of the Fermi level it is lowest (0.19) at +0.65 eV."]}, "run_times": {"this_property": ["Our DFT code, r²SCAN single point with density of states, 2 runs (10 atoms, 8×8×8 k-mesh, 14×14×14 k-mesh for the density of states): 74 s to 1.7 min each on 16 vCPUs.", "Of these, the runs added for the analysis of the shells (methods run: r²SCAN) used 28 vCPU-minutes.", "Of these, the runs added for the analysis of the Fermi level (methods run: r²SCAN) used 20 vCPU-minutes.", "A calculation may also rest on runs that weren't added for it."]}}